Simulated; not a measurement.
{"what": "the Si 2p and N 1s XPS lines at a defect", "defect": "a dangling bond on Ga, backed by three N", "passivant": "Si in place of the Ga", "place": "0.7 Å into the GaN from interface 1, the Ga face, (0001), of GaN under SiO₂", "stack": "SiO₂ on the polar faces of GaN", "series": ["XPS lines: one dangling bond's passivants (at H155, a dangling bond on Ga, backed by three N) in a stack of SiO₂ on the polar faces of GaN, by the passivant", "XPS lines: Si in place of the Ga on the dangling bonds in a stack of SiO₂ on the polar faces of GaN"], "model": "The clean cell has 266 atoms and is 11.5 × 11.5 Å in the plane. It repeats 12 Å of GaN and 13 Å of amorphous SiO₂, with no vacuum. In the plane the GaN has r²SCAN's lattice constant (a = 3.184 Å). The film is one small, fully bonded network of about 2.3 g/cm³, which stands in for the glass. Interface 1 has 12 Ga–O bonds to the film. Interface 2 has seven N–Si and four N–Ga bonds to the film, with four Ga atoms in the film beside it. Both faces' bonding was chosen by counting electrons, to fill every bond and to offset the crystal's polarisation. The cell has one threefold Ga atom and three threefold O atoms. The cell is one of 48 networks that were annealed by switching bonds under a model of springs, with six H atoms on chosen sorts of site. The learned potential PET-MAD relaxed the lowest, and r²SCAN chose among eight for a low energy, a clean gap, a small field in the channel and a usual density. The cell was aged until 47 anneals and pushes with PET-MAD proposed nothing that r²SCAN put 0.01 eV lower. r²SCAN then relaxed its atoms and its period. A real interface has many local structures, and this is only one.", "method": "XPS binding energies by ΔSCF in VASP 6.6.1, with plane waves to 420 eV and PAW potentials, in the screened hybrid HSE06, the meta-GGA r²SCAN and the GGA PBEsol, each self-consistent. A binding energy is the total energy with one core electron taken from one atom, less the ground state's, with the atoms held. The valence electrons relax about the hole. The hole is spherical and has no spin, and the other core electrons are frozen, so there are no multiplets, spin–orbit splittings, satellites or widths. The structures were relaxed beforehand in our DFT code's HSE06. The runs have the one k-point (¼, ¼, ¼). The electron leaves the cell, and the hole's periodic images are removed by this study's own solution of Komsa and Pasquarello's model, with the layers' calculated optical permittivities. That leaves a lone hole at its nearest interface, with the thick layer on each side going on for ever, and with any layer of under 8.5 Å between them as it is. No layer has free carriers. The defect has the lowest form that a search found near its site, from starts that were built by rule or proposed by learned potentials. It's named as it was built, and its bonds show what it became. Only a few of the added and near atoms have a hole. Most near ones were picked for a bond to an added atom or for the largest change of their potential in our DFT code, so they aren't typical. Each charge has the spin that a search for lower electronic states found in our DFT code, and keeps it with the hole. Of the charges that stayed at the defect, those given are up to three that HSE06 has lowest as the Fermi level crosses the gap of GaN, with the one at its top, and the neutral one of a bare O vacancy. None under −4 was tried, and those over +4 only for some impurities and added protons. The defect's own images are removed by that model too, with static permittivities, and its cell is lined up with the clean stack at the far atoms. The PAW files are Ga_d, H, N, O and Si_GW. VASP's warning from BRMIX comes once, as a charged cell's run starts from neutral atoms' densities, and is harmless there. Where mixing didn't settle, a run went on by direct minimisation, and any error from FEXCP is that first try's.", "known_errors": "Against measurements, this study's HSE06 values (r²SCAN's at metals) were off on average by 0.32 eV (28.4%) in 55 shifts of atoms at interfaces or defects (with the right sign in 50 of the 51 of 0.3 eV or more), 0.33 eV (12.1%) in 16 shifts between layers (with the right sign in 16 of the 16 of 0.3 eV or more) and 0.42 eV (42% of a typical shift of 1 eV) in 38 lines counted from another element's or from a metal's Fermi level. Our marks are 25% with nine right signs in ten for each of the first two groups, and 0.5 eV for the third. By those, the first misses. Without GeO₂'s values, whose miss led us to change Ge's PAW file, the first group was 0.29 eV (26.6%) off, and the first misses. 49 more measured values have no calculated one. A measured peak's assignment to a bonding is itself often inferred, and some were measured on another shell, as Ga's and Ge's 3d. Of the shifts in the first two groups, Si's 36 were 0.20 eV (10.8%) off. As a test of the frozen core, HSE06's shifts between gas molecules were set against all-electron ΔSCF in PySCF: Si 2p was, on average over 5 shifts, 0.26 eV (12%) too large; N 1s was, on average over 5 shifts, 0.07 eV (2%) off. In r²SCAN, a cell of twice the area moved six shifts in three clean stacks by up to 0.04 eV (4% of a shift of 1 eV), and a 4 × 4 mesh of k-points by up to 0.01. A shift between two layers includes this model's interface dipole. Its error can only be judged from the band offsets, which have the functional's own error too. In our DFT code's HSE06 its barrier for holes from GaN into amorphous SiO₂, at its (0001) face, is 1.16 eV (53%) under the median of 4 laboratories' measurements, which span 1.4 eV. In our DFT code's HSE06 its barrier for holes from GaN into amorphous SiO₂, at its (000-1) face, is 1.60 eV (60%) under the median of 2 laboratories' measurements, which span 1.1 eV. Over this study's defects the size checks average 0.02, 0.03 and 0.07 eV at charges 0, ±1 and ±2 (about 9, 3 and 6% of the initial-state changes), though far-reaching forms have none. At ±3 and ±4, where few have one, the correction for the defect's images averages 0.4 eV (25%). No higher charge has one, so those are the least sure. ", "notes": ["An unpaired electron splits the lines of the atoms that it lies on, and the values are of the mean.", "No value is given where the far atoms' levels don't move as a lone hole would move them, so that its images can't be removed. That is so in PBEsol for Si267 in charge +2.", "No value is given where the hole pulls an empty level under the filled ones, and draws electrons into it, which sudden photoemission need not do. That is so in r²SCAN and PBEsol for Si267 in charge +1."], "conventions": "A shift is positive where the binding energy is higher, and counts from a layer's mean line in the clean stack: Si 2p from that of the amorphous SiO₂ and N 1s from that of the GaN. A mean line is that of the layer's regular inner atoms, with their mean initial state and the mean screening of up to three of them. A shift's initial-state part is that of the core's Kohn–Sham level in the ground state, and its final-state part is the rest, which comes from how the hole is screened. Each binding energy is calculated as a difference from the same line in a gas, and put on an absolute scale by the measured Si 2p at 107.3 eV in SiH₄ (as given in Ozaki, arXiv:1607.05544, 2016) and N 1s at 405.56 eV in NH₃ (as given in Huang, J. Chem. Theory Comput., 20, 7990, 2024). A shift uses no measured value. The valence edge of GaN is its bulk's, at the layer's middle in the clean stack, in each functional's own bands, and a crystal's includes spin–orbit coupling. Its distance from this cell's last filled level is our DFT code's, with r²SCAN's for PBEsol. A measurement from the Fermi level is higher by that level's height over the edge. An IAO charge is an atom's charge in our DFT code's intrinsic atomic orbitals, in HSE06, without the hole. Atoms keep their numbers in the clean stack. A depth counts from the plane that divides two layers, which an interface's own atoms can lie on either side of. Interface 1 is the Ga face, (0001), of GaN under SiO₂. Interface 2 is the N face, (000-1), of GaN under SiO₂. Added atoms follow the last. A change is an atom's binding energy with the defect, less its own in the clean stack. Places in Å count from the defect's centre, with z across the layers.", "mean_lines_of_the_clean_stack": [{"line": "N 1s", "layer": "GaN", "inner_atoms": 45, "of_which_a_hole_counts_in_the_mean": 1, "shift_eV": "the zero", "N 1s binding energy from the valence edge of GaN, eV": {"HSE06": 395.29, "r²SCAN": 395.77, "PBEsol": 396.26}, "standard_deviation_of_their_initial_state_shifts_in_PBEsol_eV": 0.08, "slope_of_the_layer's_initial_state_shifts_along_z_in_PBEsol_eV_per_nm": -0.02, "part of the line that is screening by the other layers, in the continuum model, eV": 0.05}, {"line": "Si 2p", "layer": "amorphous SiO₂", "inner_atoms": 19, "of_which_a_hole_counts_in_the_mean": 3, "shift_eV": "the zero", "Si 2p binding energy from the valence edge of GaN, eV": {"HSE06": 100.65, "r²SCAN": 101.21, "PBEsol": 101.28}, "standard_deviation_of_their_initial_state_shifts_in_PBEsol_eV": 0.14, "slope_of_the_layer's_initial_state_shifts_along_z_in_PBEsol_eV_per_nm": 0.08, "part of the line that is screening by the other layers, in the continuum model, eV": -0.13}], "the_same_atoms_in_the_clean_stack": [{"atom": "N123", "place": "1.6 Å into the GaN from interface 1", "bonds_angstrom": {"Ga108": 1.866, "Ga149": 1.903, "Ga148": 1.926, "Ga141": 1.964}, "iao_charge": -0.89, "N 1s shift, eV": {"HSE06": -0.53, "r²SCAN": -0.53, "PBEsol": -0.49}, "parts_of_PBEsol's_shift_eV": {"initial_state": -0.67, "final_state": 0.18}}, {"atom": "N125", "place": "1.4 Å into the GaN from interface 1", "bonds_angstrom": {"Ga110": 1.923, "Ga141": 1.94, "Ga143": 1.957, "Ga138": 1.963}, "iao_charge": -0.86, "N 1s shift, eV": {"HSE06": -0.39, "r²SCAN": -0.38, "PBEsol": -0.37}, "parts_of_PBEsol's_shift_eV": {"initial_state": -0.45, "final_state": 0.08}}], "with_the_defect": [{"charge": "+2", "net_spin_moment_mu_B": 0, "Fermi levels at which our DFT code's HSE06 has it lowest of the charges that stayed at the defect, in eV over the valence edge of GaN where that layer comes nearest, in a gap of 3.21 eV": [0.0, 1.93], "place": "1.3 Å into the GaN from interface 1", "new_bonds_angstrom": {"N123–Si267": 1.68, "N125–Si267": 1.68, "N126–Si267": 1.7}, "atoms_with_a_hole": [{"atom": "Si267", "which": "added", "place": "1.3 Å into the GaN from interface 1", "bonds_angstrom": {"N125": 1.677, "N123": 1.683, "N126": 1.7}, "bond_angles_degrees": [119, 120, 121], "iao_charge": 1.51, "Si 2p shift, eV": {"HSE06": 0.89, "r²SCAN": 0.62}}, {"atom": "N123", "which": "bonded to the added Si", "place": "1.5 Å into the GaN from interface 1", "bonds_angstrom": {"Si267": 1.683, "Ga108": 1.978, "Ga149": 1.988, "Ga148": 2.035}, "iao_charge": -0.94, "N 1s shift, eV": {"HSE06": 1.54, "r²SCAN": 1.47, "PBEsol": 1.37}, "parts_of_PBEsol's_shift_eV": {"initial_state": 1.12, "final_state": 0.25}, "change_eV": {"HSE06": 2.07, "r²SCAN": 2.0, "PBEsol": 1.86}, "parts_of_PBEsol's_change_eV": {"initial_state": 1.79, "final_state": 0.07}}, {"atom": "N125", "which": "bonded to the added Si", "place": "1.4 Å into the GaN from interface 1", "bonds_angstrom": {"Si267": 1.677, "Ga110": 2.05, "Ga143": 2.054, "Ga138": 2.07}, "iao_charge": -0.92, "N 1s shift, eV": {"HSE06": 1.52, "r²SCAN": 1.46, "PBEsol": 1.33}, "parts_of_PBEsol's_shift_eV": {"initial_state": 1.19, "final_state": 0.14}, "change_eV": {"HSE06": 1.9, "r²SCAN": 1.85, "PBEsol": 1.7}, "parts_of_PBEsol's_change_eV": {"initial_state": 1.65, "final_state": 0.05}}], "near_atoms_angstrom": {"Si267": [0.0, 0.0, 0.0], "N125": [1.2, -1.17, -0.02], "N123": [-1.6, -0.47, -0.21], "N126": [0.41, 1.65, -0.03], "N96": [-0.02, 0.0, -2.63], "Ga110": [1.31, -1.31, -2.06], "Ga111": [0.4, 1.81, -2.11], "Ga108": [-1.83, -0.53, -2.17], "Ga144": [2.2, 2.29, 0.36], "Ga149": [-3.08, 0.58, 0.6], "Ga143": [3.0, -0.75, 0.87], "Ga138": [0.75, -3.07, 0.68], "Ga142": [-0.91, 3.01, 0.83], "Ga148": [-2.32, -2.23, 0.53], "O152": [-2.76, -0.96, 1.91], "N135": [-2.65, 2.44, 0.13], "O154": [-0.49, 2.63, 2.51]}, "PBEsol's initial-state changes of the near atoms' lines, with no hole, eV": {"N125 1s": 1.65, "N123 1s": 1.79, "N126 1s": 1.62, "N96 1s": 1.19, "Ga110 2p": 1.25, "Ga111 2p": 1.2, "Ga108 2p": 1.29, "Ga144 2p": 1.14, "Ga149 2p": 1.15, "Ga143 2p": 1.02, "Ga138 2p": 1.1, "Ga142 2p": 1.06, "Ga148 2p": 1.25, "O152 1s": 1.23, "N135 1s": 0.84, "O154 1s": 0.92}}, {"charge": "+1", "net_spin_moment_mu_B": 1, "hirshfeld_spins_in_dft's_HSE06": {"Si267": 0.58}, "Fermi levels at which our DFT code's HSE06 has it lowest of the charges that stayed at the defect, in eV over the valence edge of GaN where that layer comes nearest, in a gap of 3.21 eV": [1.94, 2.88], "place": "0.9 Å into the GaN from interface 1", "new_bonds_angstrom": {"N123–Si267": 1.77, "N125–Si267": 1.76, "N126–Si267": 1.8}, "atoms_with_a_hole": [{"atom": "Si267", "which": "added", "place": "0.9 Å into the GaN from interface 1", "bonds_angstrom": {"N125": 1.756, "N123": 1.77, "N126": 1.796}, "bond_angles_degrees": [110, 110, 111], "iao_charge": 1.13, "Si 2p shift, eV": {"HSE06": -0.75}}, {"atom": "N123", "which": "bonded to the added Si", "place": "1.6 Å into the GaN from interface 1", "bonds_angstrom": {"Si267": 1.77, "Ga108": 1.925, "Ga149": 1.967, "Ga148": 2.003}, "iao_charge": -0.92, "N 1s shift, eV": {"HSE06": 0.62, "r²SCAN": 0.6, "PBEsol": 0.56}, "parts_of_PBEsol's_shift_eV": {"initial_state": 0.39, "final_state": 0.17}, "change_eV": {"HSE06": 1.16, "r²SCAN": 1.12, "PBEsol": 1.06}, "parts_of_PBEsol's_change_eV": {"initial_state": 1.06, "final_state": 0.0}}, {"atom": "N125", "which": "bonded to the added Si", "place": "1.4 Å into the GaN from interface 1", "bonds_angstrom": {"Si267": 1.756, "Ga110": 1.977, "Ga143": 2.025, "Ga138": 2.037}, "iao_charge": -0.9, "N 1s shift, eV": {"HSE06": 0.65, "r²SCAN": 0.63, "PBEsol": 0.58}, "parts_of_PBEsol's_shift_eV": {"initial_state": 0.49, "final_state": 0.09}, "change_eV": {"HSE06": 1.04, "r²SCAN": 1.02, "PBEsol": 0.95}, "parts_of_PBEsol's_change_eV": {"initial_state": 0.94, "final_state": 0.01}}], "near_atoms_angstrom": {"Si267": [0.0, 0.0, 0.0], "N125": [1.23, -1.15, -0.5], "N123": [-1.56, -0.45, -0.7], "N126": [0.44, 1.66, -0.51], "Ga110": [1.3, -1.24, -2.48], "Ga149": [-3.03, 0.59, 0.1], "Ga111": [0.42, 1.78, -2.51], "Ga143": [3.0, -0.74, 0.37], "Ga138": [0.78, -3.02, 0.19], "Ga142": [-0.85, 3.01, 0.32], "Ga148": [-2.27, -2.18, 0.02], "Ga108": [-1.75, -0.5, -2.61], "N96": [0.01, 0.03, -3.18], "Ga144": [2.21, 2.3, -0.13], "O152": [-2.74, -0.95, 1.44], "O154": [-0.45, 2.7, 2.04], "H156": [0.87, -2.97, 1.71]}, "PBEsol's initial-state changes of the near atoms' lines, with no hole, eV": {"N125 1s": 0.94, "N123 1s": 1.06, "N126 1s": 0.94, "Ga110 2p": 0.6, "Ga149 2p": 0.68, "Ga111 2p": 0.57, "Ga143 2p": 0.6, "Ga138 2p": 0.64, "Ga142 2p": 0.61, "Ga148 2p": 0.75, "Ga108 2p": 0.66, "N96 1s": 0.45, "Ga144 2p": 0.67, "O152 1s": 0.72, "O154 1s": 0.5}}, {"charge": "0", "net_spin_moment_mu_B": 0, "Fermi levels at which our DFT code's HSE06 has it lowest of the charges that stayed at the defect, in eV over the valence edge of GaN where that layer comes nearest, in a gap of 3.21 eV": [2.89, 3.21], "place": "0.6 Å into the GaN from interface 1", "new_bonds_angstrom": {"N123–Si267": 1.88, "N125–Si267": 1.85, "N126–Si267": 1.93}, "atoms_with_a_hole": [{"atom": "Si267", "which": "added", "place": "0.6 Å into the GaN from interface 1", "bonds_angstrom": {"N125": 1.854, "N123": 1.878, "N126": 1.928}, "bond_angles_degrees": [101, 102, 102], "iao_charge": 0.73, "Si 2p shift, eV": {"HSE06": -2.69, "r²SCAN": -2.76, "PBEsol": -2.43}, "parts_of_PBEsol's_shift_eV": {"initial_state": -0.83, "final_state": -1.6}}, {"atom": "N123", "which": "bonded to the added Si", "place": "1.6 Å into the GaN from interface 1", "bonds_angstrom": {"Si267": 1.878, "Ga108": 1.888, "Ga149": 1.943, "Ga148": 1.966}, "iao_charge": -0.9, "N 1s shift, eV": {"HSE06": -0.42, "r²SCAN": -0.38, "PBEsol": -0.35}, "parts_of_PBEsol's_shift_eV": {"initial_state": -0.42, "final_state": 0.07}, "change_eV": {"HSE06": 0.12, "r²SCAN": 0.14, "PBEsol": 0.14}, "parts_of_PBEsol's_change_eV": {"initial_state": 0.25, "final_state": -0.11}}, {"atom": "N125", "which": "bonded to the added Si", "place": "1.4 Å into the GaN from interface 1", "bonds_angstrom": {"Si267": 1.854, "Ga110": 1.939, "Ga143": 1.996, "Ga138": 2.003}, "iao_charge": -0.87, "N 1s shift, eV": {"HSE06": -0.29, "r²SCAN": -0.25, "PBEsol": -0.24}, "parts_of_PBEsol's_shift_eV": {"initial_state": -0.21, "final_state": -0.03}, "change_eV": {"HSE06": 0.1, "r²SCAN": 0.13, "PBEsol": 0.13}, "parts_of_PBEsol's_change_eV": {"initial_state": 0.24, "final_state": -0.11}}], "near_atoms_angstrom": {"Si267": [0.0, 0.0, 0.0], "N125": [1.25, -1.14, -0.76], "N123": [-1.54, -0.45, -0.97], "N126": [0.47, 1.7, -0.78], "Ga149": [-2.96, 0.6, -0.17], "Ga138": [0.82, -2.96, -0.07], "Ga143": [3.0, -0.71, 0.1], "Ga148": [-2.23, -2.14, -0.25], "Ga142": [-0.78, 3.0, 0.05], "O152": [-2.74, -0.94, 1.18], "Ga110": [1.32, -1.21, -2.7], "Ga144": [2.22, 2.32, -0.4], "Ga111": [0.45, 1.79, -2.74], "Ga108": [-1.7, -0.47, -2.85], "O154": [-0.37, 2.83, 1.79], "O219": [1.25, 1.06, 3.04], "N96": [0.04, 0.05, -3.46]}, "PBEsol's initial-state changes of the near atoms' lines, with no hole, eV": {"N125 1s": 0.24, "N123 1s": 0.25, "N126 1s": 0.19, "Ga149 2p": 0.12, "Ga138 2p": 0.15, "Ga143 2p": 0.14, "Ga148 2p": 0.19, "Ga142 2p": 0.09, "O152 1s": 0.17, "Ga110 2p": 0.08, "Ga144 2p": 0.14, "Ga111 2p": 0.04, "Ga108 2p": 0.11, "O154 1s": 0.03, "O219 1s": 0.0, "N96 1s": -0.04}}], "agreement_of_the_functionals_on_the_changes": {"margin": 0.1, "all methods": {"on_each_atom's_sign": {"agree": 5, "disagree": 0, "too_close_to_tell": 1}, "on_each_pair's_order": {"agree": 13, "disagree": 0, "too_close_to_tell": 2}}, "r²SCAN against HSE06": {"on_each_atom's_sign": {"agree": 5, "disagree": 0, "too_close_to_tell": 1}, "on_each_pair's_order": {"agree": 13, "disagree": 0, "too_close_to_tell": 2}, "mean_difference": -0.0217, "mean_absolute_difference_as_percent_of_the_mean_size": 3.6, "mean_absolute_difference_in_changes_between_atoms_as_percent_of_their_mean_size": 4.8}, "PBEsol against HSE06": {"on_each_atom's_sign": {"agree": 5, "disagree": 0, "too_close_to_tell": 1}, "on_each_pair's_order": {"agree": 14, "disagree": 0, "too_close_to_tell": 1}, "mean_difference": -0.0917, "mean_absolute_difference_as_percent_of_the_mean_size": 10.2, "mean_absolute_difference_in_changes_between_atoms_as_percent_of_their_mean_size": 12.2}}, "median minutes for one hole on 32 CPUs, with each functional starting from the last one's orbitals": {"PBEsol": 6.2, "r²SCAN": 6.9, "HSE06": 51.7}, "run_times": ["single points of the ground state in VASP, in PBEsol, then r²SCAN, then HSE06, 4 runs (265 to 266 atoms): 4,218 to 8,045 s each on 32 vCPUs (AMD EPYC, Intel Xeon).", "single points with a core hole in VASP, in PBEsol, then r²SCAN, then HSE06, 15 runs (265 to 266 atoms): 2,924 to 8,871 s each on 32 vCPUs (AMD EPYC, Intel Xeon).", "single points with a core hole in VASP, in PBEsol, then r²SCAN, 2 runs (265 atoms): 931 to 2,132 s each on 32 vCPUs (AMD EPYC, Intel Xeon)."]}